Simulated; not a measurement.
{"formula": "SrPdIrO6", "space_group": "P-31c", "property": "altermagnetism and spin splitting", "method": {"name": "r²SCAN", "program": "dft", "known_error": "Its classing of a given order agreed with a second analysis for all 137 antiferromagnets in our tests, so it is as sure as the calculated order and structure."}, "notes": ["The values leave out spin–orbit coupling.", "The remaining notes are on the crystal's structure and ground state.", "The magnetic orders were compared without spin–orbit coupling, which is strong on Ir, and can change which is lowest.", "r²SCAN can choose the wrong magnetic order, or give one to a crystal that really has none."], "caution": "The crystal's structure or ground state is in some doubt; see the notes after the results.", "structure": {"cell": {"a": 5.199, "c": 10.728}, "sites": [["Sr", "2b", 0, 0, 0], ["Pd", "2c", "1/3", "2/3", 0.25], ["Ir", "2d", "2/3", "1/3", 0.25], ["O", "12i", 0.0093, 0.3746, 0.6504]], "relaxed_in": "r²SCAN", "starting_structure": "a calculated one from the Alexandria database"}, "values": {"is_altermagnet": false, "largest_spin_moment_within_a_sphere_μB": 1.06}, "ground_state": {"method": "r²SCAN", "program": "dft", "energy_above_hull_meV_per_atom": 0, "magnetic_order": "antiferromagnetic"}, "notes_on_the_results": {"notes": ["In the calculated order, spins are parallel out to 5.20 Å, and opposed in all of the Ir–Ir pairs at 6.15 Å and in all at 8.05 Å. The real crystal's pattern can be another.", "It isn't an altermagnet, since an inversion takes one spin's atoms to the other's, which makes the two spins' bands the same at every k-point. None of the orders that were searched is one.", "The remaining notes are on the crystal's structure and ground state.", "Without a U, the gap in r²SCAN of a compound with moments on an open d shell can be several times too narrow."]}}